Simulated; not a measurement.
{"material": "amorphous In₉₁Si₉ oxide", "family": "amorphous oxide semiconductors", "design": {"base": "In", "second": "Si", "second_percent": 9, "third": null, "third_percent": 0, "fourth": null, "fourth_percent": 0}, "nominal_atomic_percent": {"In": 35.76, "O": 60.71, "Si": 3.54}, "method": "One cell of this glass, which learned potentials quenched from the melt and DFT then relaxed. One cell's values scatter about the glass's. Springs kept the hot anions from pairing. So fast a quench leaves more disorder than a real glass has, and the composition may really crystallise or unmix. VASP then calculated the cells in r²SCAN+rVV10 at one k-point, without spin. A cell counts as relaxed if no force is over 0.15 eV/Å. A learned potential proposes how the ions follow a strain or a field, and directions in which it slides are pinned. That can leave one cell's modulus a fifth too high. The moduli are Voigt's averages, an upper bound. Neighbours are counted within 1.32 times the cation's usual distance to its three nearest anions, and their means are over the cations. The mean bond length averages each kind of bond's median. The formation energy is from the elements' crystals and molecules, whose runs had their own cutoff and k-meshes, with no correction. The electrons' responses are plain r²SCAN's. ε∞ is from our DFT code, by perturbation theory on a 3×3×3 mesh, with the cells as VASP had relaxed them. The ions' part of κ is VASP's, with Born charges from a finite field at one k-point. The spectrum is VASP's, of independent electrons on a 3×3×3 mesh, with the empty bands raised by HSE06's shift. Tauc's line is fitted where α is 30,000 to 200,000 per cm, and no gap is given where it ends well below the cells' lowest transitions. The index is at 633 nm, from our DFT code's ε∞, with that spectrum's dispersion.", "check_against_measurements": {"summary": "Against measurements on dense films and bulk glasses of oxides and oxynitrides, this method's mean error, and its root-mean-square error in a change, were: density 1% low and 5% (45 cases); Young's modulus 18% low and 21% (29 cases); index 1% high and 3% (34 cases); dielectric constant κ 3% low and 37% (76 cases); Tauc gap 13% low and 23% (31 cases, and 1 with no value). Over amorphous materials of all sorts, they were 1% high and 2% for 50 bond lengths, and 1% high and 13% for 53 coordination numbers. No formation energy or thermal conductivity was compared. Those cases had ε∞ from VASP's finite field at one k-point, so the index and κ with our DFT code's ε∞ haven't been compared with measurements.", "properties": {"density": {"bar": "met", "least_change_taken_as_resolved": "12%"}, "Young's modulus": {"bar": "missed, with an error in a change of 21% (23% among films), against a bar of 11% and 64% for predicting no change", "least_change_taken_as_resolved": "26%"}, "refractive index": {"bar": "missed, with an error in a change of 4.1% among films, against a bar of 3.5% and 19% for predicting no change", "least_change_taken_as_resolved": "7%"}, "dielectric constant κ": {"bar": "missed, with an error in a change of 37% (45% among films), against a bar of 15% and 90% for predicting no change", "least_change_taken_as_resolved": "57%"}, "mean bond length": {"bar": "missed, with an error in a change of 2.7% among films, against a bar of 2% and 22% for predicting no change", "least_change_taken_as_resolved": "4%"}, "mean coordination number": {"bar": "missed, with an error in a change of 13% (15% among films), against a bar of 10% and 69% for predicting no change", "least_change_taken_as_resolved": "17%"}}}, "atoms_in_the_cell": {"In": 36, "O": 62, "Si": 4}, "density_g_per_cm3": 6.573, "mean_coordination": 5.6, "mean_bond_length_angstrom": 2.122, "formation_energy_ev_per_atom": -1.935, "static_dielectric_constant": 17.377, "refractive_index": 2.124, "electronic_dielectric_constant": 4.271, "hse06_gap_between_levels_at_gamma_ev": 2.414, "failures": ["It gave no elastic constants. They came out unstable, which this method's noise can cause."], "structure_from_the_learned_potential": {"cubic_cell_side_angstrom": 10.984, "positions_angstrom": {"In": [[0.005, 2.156, 0.429], [10.19, 10.198, 10.159], [0.924, 7.626, 4.48], [2.854, 8.568, 1.693], [1.03, 7.117, 9.854], [6.531, 0.312, 5.067], [4.193, 5.973, 0.096], [0.616, 4.184, 6.163], [6.352, 6.512, 6.293], [4.609, 8.3, 8.835], [2.488, 6.727, 6.947], [7.818, 10.001, 7.687], [3.718, 2.679, 0.956], [7.585, 3.548, 7.1], [2.401, 1.26, 6.281], [7.98, 1.91, 10.264], [1.042, 2.989, 3.21], [2.385, 10.736, 9.612], [10.541, 1.631, 8.134], [6.35, 7.625, 2.68], [8.672, 8.871, 4.789], [9.178, 5.574, 4.061], [0.958, 5.447, 1.392], [3.632, 5.773, 3.665], [9.479, 6.843, 7.311], [6.045, 2.987, 3.529], [7.917, 10.79, 1.765], [9.902, 8.024, 1.792], [7.379, 7.667, 10.407], [5.245, 10.46, 0.236], [5.069, 1.201, 8.296], [9.074, 1.917, 4.745], [9.595, 4.914, 10.383], [0.315, 10.667, 3.181], [4.536, 8.832, 5.01], [2.272, 4.175, 8.921]], "O": [[7.355, 1.198, 3.287], [6.424, 9.363, 9.341], [8.334, 7.32, 3.252], [0.661, 0.856, 9.861], [0.464, 5.832, 7.523], [4.324, 1.835, 2.839], [3.871, 10.388, 2.059], [2.549, 4.455, 2.402], [9.789, 2.932, 9.693], [10.389, 3.97, 4.453], [10.961, 9.545, 4.969], [10.422, 6.663, 0.273], [3.69, 4.078, 10.409], [1.613, 8.599, 6.599], [0.833, 9.189, 1.855], [8.941, 0.331, 8.858], [5.588, 6.751, 9.803], [2.28, 6.88, 0.599], [1.807, 1.917, 1.458], [10.624, 3.863, 1.53], [7.625, 4.408, 2.975], [0.623, 0.163, 6.932], [2.892, 8.178, 3.837], [4.579, 4.126, 4.725], [10.001, 7.161, 5.321], [7.102, 6.238, 1.09], [7.035, 2.495, 5.374], [4.449, 6.945, 1.955], [1.846, 2.862, 5.107], [8.543, 10.854, 5.688], [7.677, 8.087, 6.711], [2.913, 6.769, 8.969], [3.162, 4.681, 7.067], [3.316, 0.058, 7.792], [0.004, 6.556, 2.927], [10.066, 9.018, 7.525], [9.312, 9.774, 2.915], [10.485, 1.517, 3.324], [0.844, 4.913, 10.17], [9.549, 2.753, 6.693], [6.767, 2.402, 8.641], [8.179, 5.367, 6.154], [7.893, 3.901, 0.268], [5.714, 4.655, 7.056], [6.036, 10.832, 7.032], [8.9, 8.936, 0.146], [6.499, 9.254, 4.27], [4.296, 2.366, 6.708], [9.454, 0.738, 0.584], [2.145, 0.433, 3.937], [5.532, 4.021, 1.608], [6.647, 0.941, 0.506], [5.379, 6.797, 4.453], [4.05, 1.102, 10.304], [0.92, 9.154, 9.69], [3.671, 9.255, 10.506], [8.597, 6.318, 9.136], [1.319, 2.766, 7.738], [4.434, 10.956, 4.697], [6.521, 9.145, 1.267], [4.507, 7.746, 6.816], [1.99, 5.908, 5.068]], "Si": [[4.423, 3.937, 6.344], [7.06, 4.65, 1.434], [3.642, 0.421, 3.317], [0.313, 9.581, 6.606]]}}, "structure_relaxed_by_dft": {"cubic_cell_side_angstrom": 10.979, "positions_angstrom": {"In": [[0.007, 2.165, 0.423], [10.191, 10.196, 10.161], [0.923, 7.628, 4.455], [2.855, 8.561, 1.666], [1.029, 7.106, 9.837], [6.518, 0.322, 5.075], [4.206, 5.946, 0.106], [0.659, 4.199, 6.153], [6.347, 6.516, 6.286], [4.596, 8.292, 8.839], [2.492, 6.734, 6.945], [7.813, 10.0, 7.684], [3.709, 2.669, 0.959], [7.575, 3.556, 7.117], [2.416, 1.247, 6.263], [7.973, 1.906, 10.256], [1.039, 2.975, 3.209], [2.383, 10.73, 9.614], [10.539, 1.635, 8.121], [6.346, 7.629, 2.683], [8.666, 8.875, 4.785], [9.179, 5.566, 4.069], [0.962, 5.434, 1.387], [3.632, 5.765, 3.653], [9.476, 6.838, 7.303], [6.039, 2.996, 3.536], [7.91, 10.806, 1.78], [9.883, 8.008, 1.777], [7.37, 7.668, 10.402], [5.251, 10.448, 0.232], [5.064, 1.19, 8.303], [9.066, 1.936, 4.758], [9.583, 4.913, 10.35], [0.3, 10.663, 3.153], [4.515, 8.835, 5.009], [2.275, 4.154, 8.92]], "O": [[7.34, 1.21, 3.292], [6.406, 9.369, 9.343], [8.324, 7.311, 3.266], [0.664, 0.864, 9.851], [0.47, 5.846, 7.549], [4.323, 1.837, 2.839], [3.884, 10.375, 2.066], [2.566, 4.441, 2.387], [9.777, 2.93, 9.682], [10.392, 3.967, 4.469], [10.945, 9.544, 4.955], [10.413, 6.648, 0.257], [3.7, 4.058, 10.4], [1.627, 8.604, 6.568], [0.827, 9.177, 1.836], [8.936, 0.33, 8.857], [5.587, 6.746, 9.802], [2.281, 6.861, 0.588], [1.805, 1.888, 1.457], [10.633, 3.842, 1.57], [7.63, 4.404, 2.978], [0.626, 0.172, 6.913], [2.888, 8.171, 3.816], [4.583, 4.133, 4.727], [10.012, 7.149, 5.32], [7.123, 6.247, 1.093], [7.019, 2.506, 5.387], [4.454, 6.945, 1.946], [1.869, 2.858, 5.092], [8.535, 10.854, 5.688], [7.678, 8.087, 6.711], [2.92, 6.773, 8.965], [3.149, 4.685, 7.06], [3.31, 0.044, 7.79], [10.976, 6.548, 2.912], [10.069, 9.013, 7.515], [9.302, 9.759, 2.903], [10.469, 1.513, 3.342], [0.846, 4.874, 10.179], [9.525, 2.752, 6.701], [6.752, 2.403, 8.646], [8.17, 5.37, 6.151], [7.898, 3.898, 0.269], [5.703, 4.667, 7.068], [6.028, 10.825, 7.035], [8.9, 8.919, 0.125], [6.485, 9.26, 4.269], [4.291, 2.369, 6.725], [9.46, 0.733, 0.598], [2.13, 0.427, 3.923], [5.529, 4.047, 1.607], [6.64, 0.946, 0.507], [5.37, 6.798, 4.453], [4.042, 1.097, 10.305], [0.925, 9.148, 9.676], [3.663, 9.242, 10.519], [8.578, 6.31, 9.116], [1.323, 2.761, 7.722], [4.412, 10.965, 4.712], [6.532, 9.147, 1.271], [4.506, 7.748, 6.815], [1.984, 5.906, 5.064]], "Si": [[4.42, 3.938, 6.348], [7.069, 4.656, 1.435], [3.634, 0.423, 3.315], [0.318, 9.583, 6.591]]}}, "run_times": ["melt and quench on the learned potential PET-MAD-S 1.6, 2 runs (99 atoms): 2,994 to 3,432 s each on 16 vCPUs (AMD EPYC).", "melt and quench on the learned potential PET-MAD-S 1.6 (99 atoms): 9,247 s on 4 vCPUs (AMD EPYC).", "r²SCAN response to a field in our DFT code, 4 runs (99 to 102 atoms): 25 to 28 s each on one H100."]}